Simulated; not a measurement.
{"formula": "K2Ce2PuS6", "space_group": "C2/m", "property": "orbital make-up of the electronic states", "method": {"name": "r²SCAN+rVV10, with Löwdin's projections of the states", "program": "our DFT code", "known_error": "In our tests on 61 crystals, our DFT code and VASP agreed within 0.05 eV on a centre and 1 point on a share nine times in ten, but another choice of orbitals often changes a share by 10 to 60% of itself, and typically moves a centre by 0.1 eV, or by 0.3 for an early metal's d and 0.7 for a metal's p."}, "notes": ["Our DFT code projects the states on free atoms' orbitals, made orthogonal by Löwdin's method, and our own script averages over energy, so counts and shares are approximate.", "A shell's centre is the mean energy of the middle 80% of its filled states, over all its element's atoms, and its marks are the means around their 10% and 90% points. Its count includes its share of the bonds, so a formally empty shell has one too.", "Energies are from the Fermi level, and states are counted down to −12 eV, or −17 for K 3p, Ce 5d, Pu 6d and S 3p. A shell may have gaps between its marks, so its centre is a mean and needn't be a level. Weight in a distant band can pull a mark far out, and the centre too.", "In reality the 5f states of Pu are much changed by spin–orbit coupling and by correlation, which are left out, so their figures are only a rough guide.", "Densities of states are of both spins, and are converged to about 5%, except beside narrow peaks and in dips. Those at the Fermi level are averaged over about 0.1 eV, so beside a steep edge they take in its tail.", "The empty d shell of K isn't projected on, though those of Ca, Sr and Ba are. So the other atoms' figures take in part of that weight, and can read up to about a fifth higher than they would beside one of those three.", "Most metals' empty p shells aren't projected on, so their neighbours' counts and shares take in part of that weight.", "The d shells of Ce and Pu are wide enough to take in part of the neighbours' states, so their weight in the filled states and at the Fermi level can be too high.", "These states are calculated without spin–orbit coupling, which would split Ce 4f.", "The remaining notes are on the crystal's structure and ground state.", "One compound that might be among its lowest competing phases, CePu₂S₅ (structure by analogy, space group Pna2_1, with 32 atoms in its primitive cell), went uncalculated, so the energy above the hull may be too low.", "r²SCAN leaves the 4f electron of trivalent Ce at the Fermi level, which can make an insulator a metal. A partly filled 4f shell has several states in r²SCAN, and a calculation can end in one that is up to 0.1 eV per atom above the lowest.", "A partly filled 5f shell has several states in r²SCAN, and a calculation can end in one that is up to 0.1 eV per atom above the lowest, with another gap and another ranking of the magnetic orders.", "r²SCAN+rVV10 can give a metal moments that are too large, or that the real one lacks, and can choose the wrong order."], "caution": "The crystal's structure or ground state is in some doubt; see the notes after the results.", "values": {"filled_shells": {"K 3p": {"electrons_per_atom": 6.0, "centre_eV": -13.85, "lower_mark_eV": -13.9, "upper_mark_eV": -13.7}, "Ce 5d": {"electrons_per_atom": 1.9, "centre_eV": null, "lower_mark_eV": null, "upper_mark_eV": -2.2}, "Ce 4f": {"electrons_per_atom": 1.1, "centre_eV": -0.79, "lower_mark_eV": -2.3, "upper_mark_eV": 0.0}, "Pu 6d": {"electrons_per_atom": 2.0, "centre_eV": null, "lower_mark_eV": null, "upper_mark_eV": -2.3}, "Pu 5f": {"electrons_per_atom": 5.2, "centre_eV": -0.77, "lower_mark_eV": -2.2, "upper_mark_eV": -0.1}, "S 3p": {"electrons_per_atom": 4.7, "centre_eV": -2.52, "lower_mark_eV": -3.5, "upper_mark_eV": -1.7}}, "states_at_the_fermi_level_per_eV_per_atom": 1.12, "mean_states_per_eV_per_atom_in_ranges_from_the_fermi_level": {"−1.5 to 0 eV": 0.37, "−0.3 to 0 eV": 0.83, "0 to 0.3 eV": 0.29, "0 to 1.5 eV": 1.53}, "shares_at_the_fermi_level_percent": {"Ce 4f": 79, "Pu 5f": 20, "S 3p": 1}, "states_at_the_fermi_level_per_eV_per_atom_of_its_element": {"Ce 5d": 0.009, "Ce 4f": 4.86, "Pu 6d": 0.011, "Pu 5f": 2.45, "S 3p": 0.011}}, "structure": {"cell": {"a": 7.136, "b": 12.398, "c": 7.68, "beta": 108.06}, "sites": [["K", "4g", 0, 0.1668, 0], ["Ce", "4h", 0, 0.3344, 0.5], ["Pu", "2c", 0, 0, 0.5], ["S", "4i", 0.2621, 0, 0.2997], ["S", "8j", 0.2304, 0.1682, 0.6996]], "relaxed_in": "r²SCAN+rVV10", "starting_structure": "a calculated one from the Alexandria database"}, "ground_state": {"method": "r²SCAN+rVV10", "program": "our DFT code", "energy_above_hull_meV_per_atom": 32, "magnetic_order": "ferromagnetic", "kind_of_order_is_decided_in_this_method": false}, "notes_on_the_results": {"notes": ["Part of Ce 5d lies far down, among the s bands, which pull its lower mark down to −12.1 eV, and can pull its centre too, which comes out at −3.91 eV, so neither is given as a value.", "Part of Pu 6d lies far down, among the s bands, which pull its lower mark down to −12.3 eV, and can pull its centre too, which comes out at −4.67 eV, so neither is given as a value.", "Within 1.5 eV of the Fermi level the density of states, per eV and atom and averaged over about 0.1 eV, is highest (5.37) at +1.30 eV. It stays above half of that from +1.12 to +1.43 eV. Unaveraged, it is under 0.002, as in a gap or a very light band, from about +0.07 to +0.57 eV.", "The remaining notes are on the crystal's structure and ground state.", "The ground state's moments on plutonium are the spins alone, without the orbital moments that spin–orbit coupling brings. The real moments on plutonium, and their order, may be quite different, or they may vanish.", "The magnetic order is undecided, since the lowest states are too close to rank with confidence.", "The ground state's Fermi level lies less than 0.1 eV below a gap of about 0.6 eV, with 1 hole between them for every 11 atoms. r²SCAN puts the filled 5f levels of plutonium too high and the empty ones too low, which can close a gap, and then makes its magnetic order unreliable.", "Spin–orbit coupling takes the ground state's density of states at the Fermi level from 1.12 to 1.40 per eV per atom. So large a change may come from a sharp peak, and is then unreliable."]}, "run_times": {"this_property": ["Our DFT code, r²SCAN+rVV10 single point with density of states, 2 runs (11 atoms, 1,089-point k-mesh for the density of states, spin-polarised): 8.6 min (648 k-points) and 14 min (180 k-points) on 16 vCPUs (Intel Xeon)."]}}